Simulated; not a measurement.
{"formula": "C11H18INO6", "space_group": "P2_1", "property": "Bader charges", "method": {"name": "r²SCAN+rVV10, with Bader's analysis of the density", "program": "our DFT code", "known_error": "In our tests on over 100 crystals, our DFT code's and VASP's mean charges of an element differed by 0.01 e in the median, and by about 0.3 e at most, in perchlorates, where our DFT code's match a calculation with all the electrons."}, "notes": ["Sites are numbered by element in the order of the structure's list, and are given only where an element's atoms differ by 0.05 e or more.", "A Bader charge is not an oxidation state: in a salt it's usually smaller, and in an alloy it also counts how the atoms share the space.", "Our own script averages the atoms' charges, and gives any maximum of the density on a bond between two like atoms of a non-metal or metalloid to those atoms.", "The values leave out spin–orbit coupling.", "The remaining notes are on the crystal's structure and ground state.", "In a crystal of molecules, the gap in r²SCAN+rVV10 was typically 35 to 45% narrower than by G₀W₀ in our tests."], "caution": "The crystal's structure or ground state is in some doubt; see the notes after the results.", "values": {"mean_charges_e": {"C": 0.57, "H": 0.12, "O": -1.19, "N": -1.31, "I": 0.02}, "charges_of_unlike_sites_e": {"C1": 0.45, "C2": -0.04, "C3": 1.63, "C4": 1.06, "C5": 0.4, "C6": 0.46, "C7": 0.53, "C8": 0.57, "C9": 1.49, "C10": -0.18, "C11": -0.06, "H1": 0.08, "H2": 0.09, "H3": 0.06, "H4": 0.03, "H5": 0.1, "H6": 0.04, "H7": 0.03, "H8": 0.04, "H9": 0.06, "H10": 0.02, "H11": 0.04, "H12": 0.64, "H13": 0.11, "H14": 0.49, "H15": 0.07, "H16": 0.06, "H17": 0.06, "H18": 0.1, "O1": -1.14, "O2": -1.13, "O3": -1.25, "O4": -1.15, "O5": -1.26, "O6": -1.22}, "mean_basin_volumes_Å3": {"C": 7.3, "H": 6.1, "O": 15.0, "N": 13.2, "I": 47.6}}, "structure": {"cell": {"a": 7.244, "b": 9.461, "c": 10.317, "beta": 100.55}, "sites": [["C", "2a", 0.0312, 0.0067, 0.1332], ["C", "2a", 0.0328, 0.5688, 0.2255], ["C", "2a", 0.0629, 0.5, 0.1005], ["C", "2a", 0.0984, 0.5275, 0.6609], ["C", "2a", 0.105, 0.5901, 0.7978], ["C", "2a", 0.1523, 0.3098, 0.5605], ["C", "2a", 0.2215, 0.9628, 0.355], ["C", "2a", 0.2276, 0.0179, 0.2156], ["C", "2a", 0.3619, 0.7023, 0.9469], ["C", "2a", 0.41, 0.9861, 0.441], ["C", "2a", 0.4504, 0.1851, 0.9654], ["H", "2a", 0.0554, 0.9989, 0.7273], ["H", "2a", 0.0127, 0.3964, 0.8805], ["H", "2a", 0.0367, 0.1708, 0.7919], ["H", "2a", 0.0069, 0.2817, 0.5198], ["H", "2a", 0.0575, 0.6998, 0.7873], ["H", "2a", 0.1681, 0.579, 0.2916], ["H", "2a", 0.1892, 0.8494, 0.3466], ["H", "2a", 0.1846, 0.5889, 0.6039], ["H", "2a", 0.2328, 0.2136, 0.5859], ["H", "2a", 0.209, 0.3691, 0.4853], ["H", "2a", 0.268, 0.1304, 0.2216], ["H", "2a", 0.3149, 0.8984, 0.0777], ["H", "2a", 0.3464, 0.249, 1.0035], ["H", "2a", 0.3787, 0.5063, 0.8689], ["H", "2a", 0.4418, 0.0984, 0.4535], ["H", "2a", 0.4035, 0.0758, 0.957], ["H", "2a", 0.4601, 0.2259, 0.8679], ["H", "2a", 0.5183, 0.9323, 0.3997], ["O", "2a", 0.0348, 0.0672, 0.0062], ["O", "2a", 0.0849, 0.0352, 0.4131], ["O", "2a", 0.1603, 0.3974, 0.0948], ["O", "2a", 0.1648, 0.3886, 0.6794], ["O", "2a", 0.2714, 0.8148, 0.9427], ["O", "2a", 0.3635, 0.9374, 0.1674], ["N", "2a", 0.2936, 0.5909, 0.8728], ["I", "2a", 0.4252, 0.9038, 0.6383]], "relaxed_in": "r²SCAN+rVV10", "starting_structure": "a measured one from the Crystallography Open Database"}, "ground_state": {"method": "r²SCAN+rVV10", "program": "our DFT code", "energy_above_hull_meV_per_atom": 214, "magnetic_order": "none"}, "notes_on_the_results": {"notes": ["The basins leave out 2% of the cell, where the density is under 0.001 electrons per bohr³.", "The remaining notes are on the crystal's structure and ground state.", "Its volume ends 8% smaller and its cell's a ends 6% shorter than in the measured structure from which it began. The calculation leaves out thermal and zero-point expansion."]}, "run_times": {"this_property": ["Our DFT code, r²SCAN+rVV10 single point with Bader charges (74 atoms, 60 k-points): 1.7 min on 16 vCPUs (Intel Xeon)."]}}